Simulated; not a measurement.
{"formula": "LaPd4In6", "space_group": "P-6m2", "property": "relaxed structure and formation energy", "method": {"name": "r²SCAN", "program": "dft", "known_error": "On alloys and other crystals with few anions or none in our tests, it missed measured formation enthalpies by 0.05 eV per atom and volumes by 1.5% on average. Its competing phases and elements may have used any of our builds. Put on one zero, their energies agreed within 0.13 meV per atom in nine of ten, but about one magnetic run in fifty ended in another state."}, "notes": ["A learned potential took the relaxation's first steps, and DFT finished it. No distortion of lower symmetry was looked for, except any that an order of spins or orbitals brings, so the crystal may be unstable against one.", "The hull is built from a list of measured and predicted phases of these elements, in the same method. Most of those were relaxed by a learned potential and then loosely by DFT, which in a few left the potential's cell as it was.", "In our tests the cohesive energies of 22 transition metals missed by 0.4 eV per atom on average, and a compound carries its elements' errors in proportion.", "The states at the Fermi level are averaged over about 0.1 eV.", "A label such as Pd1 counts that element's sites, in the structure's order.", "The formation energy is relative to double hcp La, fcc Pd (ferromagnetic in r²SCAN, unlike the real metal; the moments lower that metal by about 10 meV per Pd atom) and tetragonal In.", "Our list of phases has no other structure of this formula, so none was compared."], "values": {"formation_energy_eV_per_atom": -0.635, "energy_above_hull_meV_per_atom": 18, "cohesive_energy_eV_per_atom": 3.79, "band_gap_eV": 0.0, "states_at_fermi_level_per_eV_per_atom": 0.37, "unenhanced_sommerfeld_coefficient_mJ_per_K2_per_mol_of_atoms": 0.87, "density_g_per_cm3": 9.04, "volume_Å3_per_atom": 20.92, "magnetic_order": "none", "dimensions_of_bonding": 3, "is_polar": false, "nearest_neighbours_Å": {"Pd–In": 2.72, "La–In": 3.43}, "neighbours": {"La": "12 In (6 at 3.43 and 6 at 3.94 Å) and 6 Pd at 3.53 Å", "Pd1": "9 In (3 at 2.72 and 6 at 2.86 Å) [tricapped trigonal prism]", "Pd2": "6 In (2 at 2.72 and 4 at 2.80 Å), 2 Pd at 2.99 Å and 2 La at 3.53 Å", "In1": "5 Pd (1 at 2.72 and 4 at 2.80 Å), 6 In (2 at 3.10 and 4 at 3.25 Å) and 2 La at 3.94 Å", "In2": "4 Pd (2 at 2.72 and 2 at 2.86 Å), 6 In (2 at 3.21 and 4 at 3.25 Å) and 2 La at 3.43 Å [distorted cuboctahedron]"}, "lowest_mixture_of_other_formulas": [{"formula": "LaPd2In4", "space_group": "Pnma", "share_of_atoms": 0.455, "formation_energy_eV_per_atom": -0.688, "structure_is_by_analogy": true}, {"formula": "Pd2In3", "space_group": "P-3m1", "share_of_atoms": 0.39, "formation_energy_eV_per_atom": -0.556, "structure_is_from": "the Materials Project"}, {"formula": "LaPd3In2", "space_group": "Pnma", "share_of_atoms": 0.156, "formation_energy_eV_per_atom": -0.795, "structure_is_by_analogy": true}], "energy_above_that_mixture_meV_per_atom": 18}, "structure": {"cell": {"a": 7.817, "c": 4.348}, "sites": [["La", "1a", 0, 0, 0], ["Pd", "1c", "1/3", "2/3", 0], ["Pd", "3k", 0.7942, 0.2058, 0.5], ["In", "3j", 0.5345, 0.4655, 0], ["In", "3k", 0.1964, 0.8036, 0.5]], "relaxed_in": "r²SCAN", "before_relaxation": {"source": "a calculated one from the Alexandria database", "space_group": "P-6m2", "cell": {"a": 7.873, "c": 4.397}, "sites": [["La", "1a", 0, 0, 0], ["Pd", "1c", "1/3", "2/3", 0], ["Pd", "3k", 0.7946, 0.2054, 0.5], ["In", "3j", 0.5346, 0.4654, 0], ["In", "3k", 0.1954, 0.8046, 0.5]]}}, "notes_on_the_results": {"notes": ["The relaxed crystal is itself among the listed phases, one from Alexandria.", "No lower state came from starting with parallel spins."]}, "run_times": {"relaxation_and_ground_state": ["The learned potential PET-MAD, first guess at the structure, which DFT may not use (11 atoms): 25 s on 4 vCPUs (Intel Xeon).", "r²SCAN single point, 5 runs (11 atoms): from 17 s (200 k-points, light settings) to 40 s (588 k-points) on 4 vCPUs (AMD EPYC), summing to 2.1 min.", "r²SCAN relaxation (11 atoms, 225 k-points, 4 steps): 13 s on 16 vCPUs (AMD EPYC).", "r²SCAN single point with band energies (11 atoms, 225 k-points, bands at 116 k-points): 17 s on 16 vCPUs (AMD EPYC).", "Together these used 18 vCPU-minutes."]}}